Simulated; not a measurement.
{"formula": "BaCrO4", "space_group": "Pnma", "property": "relaxed structure and ground state", "method": {"name": "optB86b-vdW", "program": "VASP 6.6.1", "in_general": "The crystal is relaxed with density functional theory in VASP, a plane-wave PAW code, using optB86b-vdW, a nonlocal van der Waals functional, with spin. DFT starts from a learned potential's guess (PET-MAD or PET-OMat) where that lies near the starting structure, and from the starting structure too where the guess goes far. A few collinear magnetic orders are tried wherever a moment survives, and the relaxation keeps the starting symmetry unless such an order lowers it. All this is at 0 K, for perfectly ordered crystals, without zero-point energy, spin–orbit coupling or a Hubbard U. VASP gives the energies, forces and stresses, and our own optimiser moves the atoms and the cell, with the stress corrected for the finite cutoff."}, "values": {"volume_Å3_per_atom": 15.22, "density_g_per_cm3": 4.61, "formation_energy_eV_per_atom": -2.606, "band_gap_eV": 2.85, "least_direct_gap_eV": 2.88, "magnetic_order": "none"}, "structure": {"cell": {"a": 9.074, "b": 5.511, "c": 7.303}, "sites": [["Ba", "4c", 0.1827, 0.25, 0.1572], ["Cr", "4c", 0.0594, 0.25, 0.6936], ["O", "4c", 0.1878, 0.25, 0.5347], ["O", "4c", 0.3917, 0.25, 0.8906], ["O", "8d", 0.0816, 0.0069, 0.8241]], "relaxed_in": "optB86b-vdW", "starting_structure": "a calculated one from the Materials Project", "before_relaxation": {"space_group": "Pnma", "cell": {"a": 9.153, "b": 5.537, "c": 7.364}, "sites": [["Ba", "4c", 0.1839, 0.25, 0.1549], ["Cr", "4c", 0.0573, 0.25, 0.6943], ["O", "4c", 0.1804, 0.25, 0.5324], ["O", "4c", 0.3895, 0.25, 0.8832], ["O", "8d", 0.0817, 0.0083, 0.8226]]}}, "notes_on_the_results": {"notes": ["Relaxed BaCrO₄: space group Pnma, 24 atoms in the primitive cell, 15.22 Å³ per atom, 4.61 g/cm³", "Neighbours: Ba has 12 O at 2.72 to 3.31 Å. Cr has 4 O (2 at 1.64 and 2 at 1.66 Å) [CrO₄ tetrahedron]. O1 has 1 Cr at 1.64 Å and 3 Ba (1 at 2.76 and 2 at 3.13 Å). O2 has 1 Cr at 1.64 Å and 3 Ba (1 at 2.72 and 2 at 3.31 Å). O3 has 1 Cr at 1.66 Å and 3 Ba (1 at 2.79, 1 at 2.84 and 1 at 2.92 Å). The shortest Ba–Cr distance is 3.57 Å.", "Formation energy: −2.606 eV per atom, from bcc Ba (space group Im-3m), antiferromagnetic bcc Cr (space group Im-3m) and O₂ molecules.", "Magnetism: no moments survive from a start with parallel spins.", "Band gap (optB86b-vdW): 2.85 eV, indirect, from the zone-boundary point k = (0.5, 0, 0.5) to Γ. The least direct gap is 2.88 eV, at Γ. Here k is in the reciprocal axes of the conventional cell."]}, "run_times": {"this_calculation": ["VASP, optB86b-vdW single point, 2 runs (24 atoms): 2.6 min (18 k-points, spin-polarised, light settings) and 3.2 min (60 k-points) on 32 vCPUs (AMD EPYC).", "The learned potential PET-OMat, finite-difference Hessian to precondition DFT's relaxation (24 atoms): 11 s on 4 vCPUs (AMD EPYC).", "VASP, optB86b-vdW relaxation (24 atoms, 18 k-points, 4 steps): 4.6 min on 32 vCPUs (Intel Xeon).", "VASP, optB86b-vdW single point with band energies (24 atoms, 24 k-points, bands at 85 k-points): 8.1 min on 32 vCPUs (AMD EPYC).", "Together these used 9.9 vCPU-hours."]}}